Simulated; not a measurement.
{"formula": "Gd2O3", "space_group": "Ia-3", "property": "relaxed structure and ground state", "method": {"name": "r²SCAN+rVV10", "program": "dft", "in_general": "The crystal is relaxed with density functional theory in a plane-wave PAW code, using r²SCAN+rVV10, with spin. That is r²SCAN, a meta-GGA functional, with the nonlocal rVV10 term for dispersion forces. DFT starts from a learned potential's guess (PET-MAD or PET-OMat) where that lies near the starting structure, and from the starting structure too where the guess goes far. A few collinear magnetic orders are tried wherever a moment survives, and the relaxation keeps the starting symmetry unless such an order lowers it. All this is at 0 K, for perfectly ordered crystals, without zero-point energy, spin–orbit coupling or a Hubbard U."}, "values": {"volume_Å3_per_atom": 15.61, "density_g_per_cm3": 7.71, "formation_energy_eV_per_atom": -3.772, "cohesive_energy_eV_per_atom": 7.2, "band_gap_eV": 3.84, "least_direct_gap_eV": 3.88, "magnetic_order": "ferrimagnetic", "net_spin_moment_μB_per_formula_unit": 0.0, "largest_atomic_spin_moment_μB": 6.86}, "structure": {"cell": {"a": 10.768}, "sites": [["Gd", "8a", 0, 0, 0], ["Gd", "24d", 0.2812, 0, 0.25], ["O", "48e", 0.0993, 0.141, 0.6291]], "relaxed_in": "r²SCAN+rVV10", "starting_structure": "a measured one from the Crystallography Open Database", "before_relaxation": {"space_group": "Ia-3", "cell": {"a": 10.811}, "sites": [["Gd", "8a", 0, 0, 0], ["Gd", "24d", 0.2793, 0, 0.25], ["O", "48e", 0.0986, 0.139, 0.624]]}}, "measured": ["Measured at 293 K: a = 10.811 Å (Delacotte et al., Chemistry of Materials, 2022; COD 4004084). The relaxed volume is 1.2% smaller. In the measured cell, the relaxed fractional coordinates put every atom within 0.06 Å of its measured place."], "notes_on_the_results": {"notes": ["Relaxed Gd₂O₃: space group Ia-3, 40 atoms in the primitive cell, 15.61 Å³ per atom, 7.71 g/cm³", "Neighbours: Gd1 has 6 O at 2.32 Å [GdO₆ octahedron, angles 79 to 101°]. Gd2 has 6 O (2 at 2.28, 2 at 2.29 and 2 at 2.38 Å). O has 4 Gd at 2.28 to 2.38 Å. The shortest Gd–Gd distance is 3.58 Å.", "Formation energy: −3.772 eV per atom, from ferromagnetic hcp Gd (space group P6_3/mmc) and O₂ molecules.", "Magnetism: undecided, since the lowest states are too close to rank with confidence. One has a net moment of 3.5 μB per formula unit, and the results here are for another, which is ferrimagnetic, with no net moment. Its opposed Gd moments are equal, as in an antiferromagnet, and it counts as ferrimagnetic only because no symmetry relates their sites. Spins are opposed in 2/3 of the Gd1–Gd2 pairs at 3.58 Å and in 2/3 of the Gd2–Gd2 pairs at 3.59 Å. The moments within atomic spheres, whose radii are about 0.4 of each atom's shortest bond and so grow with it, are Gd1 6.86; Gd2 6.85 and −6.85 μB.", "This is the lowest state found from 54 collinear starts. On the structure relaxed from parallel spins, rougher runs with fewer k-points give the states these energies in meV per Gd, by the share of pairs that are opposed: this order (2/3 of Gd1–Gd2 at 3.58 Å, 2/3 at 4.05 Å and none of Gd1–Gd1 at 5.38 Å), −5.2; half of Gd1–Gd2 at 3.58 Å, half at 4.05 Å and 2/3 of Gd1–Gd1 at 5.38 Å, −5.1; half of Gd1–Gd2 at 3.58 Å, half at 4.05 Å and none of Gd1–Gd1 at 5.38 Å, −5.1; all of Gd1–Gd2 at 3.58 Å, all at 4.05 Å and none of Gd1–Gd1 at 5.38 Å, −3.6; parallel, 0. With the full k-points, and relaxed only where that promised a gain, this state lies 5.2 meV per Gd below parallel spins. Relaxing this order promised next to no gain, so its structure is the one to which the parallel start relaxed. The list leaves out further states, from −5.1 up.", "Band gap (r²SCAN+rVV10): 3.84 eV, indirect, from H to Γ. Both edges belong to the spin of the positive moments. The least direct gap within one spin is 3.88 eV, at Γ."]}, "run_times": {"this_calculation": ["The learned potential PET-OMat, first guess at the structure, which DFT may not use (40 atoms): 10 s on 4 vCPUs (AMD EPYC).", "r²SCAN+rVV10 single point, 59 runs (spin-polarised): from 7 s to 2.6 min (both of those: 40 atoms, 3×3×3 k-mesh, light settings) on 16 vCPUs, summing to 29 min.", "r²SCAN+rVV10 relaxation (40 atoms, 3×3×3 k-mesh, spin-polarised, 4 steps): 19 s on 16 vCPUs (Intel Xeon).", "r²SCAN+rVV10 single point with band energies, 2 runs (40 atoms, 4×4×4 k-mesh, spin-polarised): 73 s (bands at 65 k-points) and 79 s (bands at 22 k-points) on 16 vCPUs.", "Together these used 8.6 vCPU-hours."]}}